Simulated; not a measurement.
{"formula": "KAgPtF6", "space_group": "P-31c", "property": "electric field gradients and quadrupole couplings", "method": {"name": "r²SCAN", "program": "dft", "known_error": "In our tests on 74 crystals, 83 quadrupole couplings of various elements lay typically 10% from the measured ones, and within 25% four times in five, though small ones can be far off."}, "notes": ["The gradients are for atoms at rest. Vzz is the tensor's principal value of largest size. A coupling is the size of eQVzz/h, for the isotope's tabulated quadrupole moment Q (Stone, IAEA, INDC(NDS)-0833, 2021).", "Spin–orbit coupling is left out, which can move the gradients at and beside Pt. In our tests it moved some heavy elements' by next to nothing, and Bi's in Bi₂Se₃ by over half.", "The remaining notes are on the crystal's structure and ground state.", "r²SCAN puts Cu's and Ag's filled d levels too high, so such a compound's gap is typically 1 to 2 eV too narrow, and can close."], "values": {"sites": {"K": {"Vzz_1e21_V_per_m2": 1.62, "asymmetry": 0.0, "Vzz_axis": "along c", "isotope": "39K", "quadrupole_coupling_size_MHz": 2.36, "highest_NQR_line_MHz": 1.18}, "Ag": {"Vzz_1e21_V_per_m2": 5.97, "asymmetry": 0.0}, "Pt": {"Vzz_1e21_V_per_m2": null}, "F": {"Vzz_1e21_V_per_m2": 21.8, "asymmetry": 0.07}}}, "structure": {"cell": {"a": 6.241, "c": 8.06}, "sites": [["K", "2c", "1/3", "2/3", 0.25], ["Ag", "2b", 0, 0, 0], ["Pt", "2d", "2/3", "1/3", 0.25], ["F", "12i", 0.0792, 0.3998, 0.6159]], "relaxed_in": "r²SCAN", "starting_structure": "a calculated one from the Alexandria database"}, "ground_state": {"method": "r²SCAN", "program": "dft", "energy_above_hull_meV_per_atom": 36, "magnetic_order": "none"}, "notes_on_the_results": {"notes": ["In 10²¹ V/m², Vzz comes out as −1.31 (asymmetry 0.00) at Pt. That isn't given as a value, since it's what is left of large parts that cancel, on which our codes have disagreed."]}, "run_times": {"this_property": ["r²SCAN single point with electric field gradients (18 atoms, 180 k-points): 25 s on 4 vCPUs (Intel Xeon)."]}}